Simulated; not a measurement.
{"formula": "ZnCO3", "space_group": "R-3c", "property": "point defect", "of": {"defect": "F on O's site"}, "method": {"name": "DD-RSH-CAM supercell at one k-point, with the atoms held where r²SCAN left them after a search in PBEsol, and corrected for its size", "program": "VASP 6.6.1, with our DFT code for the band gap and the permittivities, and pydefect 0.10.1 for the correction", "known_error": "Seventeen donors' levels were 0.19 eV from measured ones on average, but the six deeper than 0.1 eV were 0.4 off and the worst 1.7."}, "notes": ["Charges from +1 to −1 were calculated, in a supercell of 110 atoms whose images lie 10.3 Å apart. There, at one mean-value k-point, away from Γ, VASP relaxed ten defect structures with PBEsol, and then, with r²SCAN, the best at each charge that the defect held. A relaxation stops, often at its first step in the second functional, once it is predicted to gain under 4 meV more in the first or 8 meV in the second, and that gain is counted. One that runs out of steps may have up to 50 meV left. The size correction (after Kumagai and Oba) uses a static permittivity of 8.9 to 10.1 by axis.", "Only the nearest neighbours are listed, so longer bonds may be left out.", "The remaining notes are on the crystal's structure and ground state.", "The gap in r²SCAN is typically 20 to 30% too narrow, by our tests."], "caution": "Some of these results are doubtful; see the notes after them.", "values": {"host_band_gap_eV": 8.2, "stable_charges": [1, 0, -1], "transition_levels": [{"charges": "+1/0", "above_valence_band_eV": 5.71, "below_conduction_band_eV": 2.49}, {"charges": "0/-1", "above_valence_band_eV": 5.9, "below_conduction_band_eV": 2.3}]}, "structure": {"cell": {"a": 4.65, "c": 14.959}, "sites": [["Zn", "6b", 0, 0, 0], ["C", "6a", 0, 0, 0.25], ["O", "18e", 0.2763, 0, 0.25]], "relaxed_in": "r²SCAN", "starting_structure": "a measured one from the Crystallography Open Database"}, "ground_state": {"method": "r²SCAN", "program": "our DFT code", "energy_above_hull_meV_per_atom": 0, "magnetic_order": "none"}, "notes_on_the_results": {"notes": ["VASP then ran DD-RSH-CAM on three of the defect's structures and on the perfect cell, with the atoms held. Those are the states that were stable in r²SCAN or might become so, and the hybrid hasn't tested any other charge. The valence-band top is the perfect cell's highest level, moved by r²SCAN's step from its k-point to the true top, and the gap of 8.2 eV is DD-RSH-CAM's by our DFT code. DD-RSH-CAM's share of exact exchange falls from 100% at short range to 31% at long range, which is the inverse of the crystal's electronic permittivity, and is half way between at 0.3 Å.", "As the Fermi level rises through the gap, the defect's charge goes from +1 to 0, then −1. (+1/0) lies 5.71 eV above the valence-band top and 2.49 eV below the conduction-band bottom. (0/−1) lies 5.90 eV above the valence-band top and 2.30 eV below the conduction-band bottom.", "Counting from the valence-band top, the study from r²SCAN's energies, in HSE06's gap of 5.8 eV, has (+1/0) at 3.93 eV; (0/−1) at 4.25 eV. That puts (+1/0) 1.89 eV and (0/−1) 1.57 eV below HSE06's conduction-band bottom.", "At a charge of +1, it has 1 C at 1.41 Å, where O had 1 C at 1.29 Å. At a charge of 0, with one unpaired electron and 59% of the atoms' spin on one C, it has 2 Zn at 2.00 Å and 1 C at 1.99 Å, where O had 1 C at 1.29 Å and 2 Zn at 2.11 Å, and lies 0.3 Å off the site. At a charge of −1, it has 2 Zn at 1.85 to 1.98 Å and 1 C at 2.20 Å, where O had 1 C at 1.29 Å and 1 Zn at 2.11 Å, and lies 0.8 Å off the site.", "At a charge of +1, DD-RSH-CAM leaves a force of 1.4 eV/Å, net of any in the perfect cell, on an atom, so that state might gain up to some tenths of an eV by relaxing.", "The charge 0 is stable by only 0.10 eV, which is within this method's error, so it may not be stable at all. In our tests on nine oxides of Zn, Cd or main-group metals, DD-RSH-CAM's gap was always wider than the measured one, by 0.7 eV on average. So this gap may be too wide, and levels may lie nearer one edge or both than is given.", "The remaining notes are on the crystal's structure and ground state.", "Learned potentials relaxed some other structures of this formula and put them higher, and DFT didn't calculate them, so one may still be lower."]}, "run_times": {"this_property": ["Our DFT code, r²SCAN DFPT permittivity and Born charges with their ground state (10 atoms, 100 k-points, further k-points of its own for the field's response): 10 s on 4 vCPUs (AMD EPYC).", "Our DFT code, RPA@r²SCAN dielectric matrix at one q-point with its ground state (10 atoms, 9 k-points, 838 empty bands, 150 eV screening cutoff): 10 s on 4 vCPUs (AMD EPYC).", "Our DFT code, DD-RSH-CAM single point (10 atoms, 4×4×4 k-mesh): 12 s on 16 vCPUs (AMD EPYC).", "Our DFT code, DD-RSH-CAM's screened stand-in single point with band energies (10 atoms, 4×4×4 k-mesh, bands at 2 k-points): 19 s on 16 vCPUs (AMD EPYC).", "Our DFT code, r²SCAN single point (10 atoms, 100 k-points): 6 s on 4 vCPUs (AMD EPYC).", "Our DFT code, HSE06 single point with band energies (10 atoms, 4×4×4 k-mesh, bands at 2 k-points): 12 s on 16 vCPUs (AMD EPYC).", "Our DFT code, r²SCAN single point with band energies (10 atoms, 200 k-points, bands at 4 k-points): 6 s on 4 vCPUs (AMD EPYC).", "Our DFT code, r²SCAN DFPT Γ-point phonons, permittivity and Born charges with their ground state (10 atoms, 100 k-points, further k-points of its own for the field's response): 12 s on 16 vCPUs (AMD EPYC).", "pydefect, finite-size charge corrections, 11 runs: 2 to 4 s each on 4 vCPUs, summing to 25 s.", "Its runs, timed or not, include those on the perfect crystal, and the semilocal search for the defect's structures."]}}